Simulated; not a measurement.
{"series": "Core levels after adsorption of compounds of Ga on bare Co(0001)", "what_changes": "the ligands", "about": "These values are gathered from the members' own records, and the series may have further members that aren't given here. A pair of members is compared in the methods that have both. The methods disagree on it if two put it in opposite orders, each by more than any stated margin, and it's otherwise too close to tell if one is within that margin. Signs are counted likewise. A percentage is null where the mean size is within the margin. Agreement between methods doesn't show that they're right.", "quantities": [{"quantity": "Ga 2p3/2 binding energy from the Fermi level, in eV", "methods_and_checks": ["Plane-wave PAW DFT in VASP 6.6.1, as the difference of total energies with and without a core hole, corrected on a surface for the hole's periodic images. Each functional takes the same structure, which r²SCAN+rVV10 in our DFT code relaxed, mostly from a learned potential's proposal. Each element's binding energies are tied to one measured line, so the functionals' agreement on their size shows little, and it's their changes between members that test them. The runs have a frozen core, and on our test molecules r²SCAN's 2p shifts of Al, Si, P and S were on average 6 to 7% larger than all-electron PySCF's, by up to 0.6 eV, and some metals' were off by as large a share or more. A small shift whose initial- and final-state parts nearly cancel can be off by a larger one. A member with unlike atoms of an element gives the sort that its note names. Unless the quantity names an element, that atom can be of another element from one member to the next, as the one that binds comes first. Outside metals each face has its own zero, its vacuum level, so a change of binding energy between faces includes that of their potentials, and spectra wouldn't show it as it stands. Members can differ in their site and coverage, and their own records have the known errors."], "members": [{"member": "GaMe3", "note": "2p3/2 of Ga in GaMe3, bonded to 3 C, and to 3 Co of the surface; its sort is unchecked against measurements", "r²SCAN": 1115.7, "RPBE": 1115.72, "PBEsol": 1115.66}, {"member": "GaEt3", "note": "2p3/2 of Ga in GaEt3, bonded to 3 C, and to 3 Co of the surface; its sort is unchecked against measurements", "r²SCAN": 1115.63, "RPBE": 1115.65, "PBEsol": 1115.59}], "agreement": {"margin": 0.1, "all methods": {"on_each_member's_sign": {"agree": 2, "disagree": 0}, "on_each_pair's_order": {"agree": 0, "disagree": 0, "too_close_to_tell": 1}}, "RPBE against r²SCAN": {"on_each_member's_sign": {"agree": 2, "disagree": 0}, "on_each_pair's_order": {"agree": 0, "disagree": 0, "too_close_to_tell": 1}, "mean_difference": 0.02, "mean_absolute_difference_as_percent_of_the_mean_size": 0.0, "mean_absolute_difference_in_changes_between_members_as_percent_of_their_mean_size": null}, "PBEsol against r²SCAN": {"on_each_member's_sign": {"agree": 2, "disagree": 0}, "on_each_pair's_order": {"agree": 0, "disagree": 0, "too_close_to_tell": 1}, "mean_difference": -0.04, "mean_absolute_difference_as_percent_of_the_mean_size": 0.0, "mean_absolute_difference_in_changes_between_members_as_percent_of_their_mean_size": null}}}, {"quantity": "shift of the named atom's line from the free molecule's, in eV", "methods_and_checks": ["Plane-wave PAW DFT in VASP 6.6.1, as the difference of total energies with and without a core hole, corrected on a surface for the hole's periodic images. Each functional takes the same structure, which r²SCAN+rVV10 in our DFT code relaxed, mostly from a learned potential's proposal. Each element's binding energies are tied to one measured line, so the functionals' agreement on their size shows little, and it's their changes between members that test them. The runs have a frozen core, and on our test molecules r²SCAN's 2p shifts of Al, Si, P and S were on average 6 to 7% larger than all-electron PySCF's, by up to 0.6 eV, and some metals' were off by as large a share or more. A small shift whose initial- and final-state parts nearly cancel can be off by a larger one. A member with unlike atoms of an element gives the sort that its note names. Unless the quantity names an element, that atom can be of another element from one member to the next, as the one that binds comes first. Outside metals each face has its own zero, its vacuum level, so a change of binding energy between faces includes that of their potentials, and spectra wouldn't show it as it stands. Members can differ in their site and coverage, and their own records have the known errors."], "members": [{"member": "GaMe3", "note": "2p3/2 of Ga in GaMe3, bonded to 3 C, and to 3 Co of the surface; counted from free GaMe3's Ga bonded to 3 C; its sort is unchecked against measurements", "r²SCAN": -2.44, "RPBE": -2.51, "PBEsol": -2.31}, {"member": "GaEt3", "note": "2p3/2 of Ga in GaEt3, bonded to 3 C, and to 3 Co of the surface; counted from free GaEt3's Ga bonded to 3 C; its sort is unchecked against measurements", "r²SCAN": -2.11, "RPBE": -2.18, "PBEsol": -1.97}], "agreement": {"margin": 0.1, "all methods": {"on_each_member's_sign": {"agree": 2, "disagree": 0}, "on_each_pair's_order": {"agree": 1, "disagree": 0}}, "RPBE against r²SCAN": {"on_each_member's_sign": {"agree": 2, "disagree": 0}, "on_each_pair's_order": {"agree": 1, "disagree": 0}, "mean_difference": -0.07, "mean_absolute_difference_as_percent_of_the_mean_size": 3.1, "mean_absolute_difference_in_changes_between_members_as_percent_of_their_mean_size": 0.0}, "PBEsol against r²SCAN": {"on_each_member's_sign": {"agree": 2, "disagree": 0}, "on_each_pair's_order": {"agree": 1, "disagree": 0}, "mean_difference": 0.135, "mean_absolute_difference_as_percent_of_the_mean_size": 5.9, "mean_absolute_difference_in_changes_between_members_as_percent_of_their_mean_size": 3.0}}}, {"quantity": "C 1s binding energy from the Fermi level, in eV", "methods_and_checks": ["Plane-wave PAW DFT in VASP 6.6.1, as the difference of total energies with and without a core hole, corrected on a surface for the hole's periodic images. Each functional takes the same structure, which r²SCAN+rVV10 in our DFT code relaxed, mostly from a learned potential's proposal. Each element's binding energies are tied to one measured line, so the functionals' agreement on their size shows little, and it's their changes between members that test them. The runs have a frozen core, and on our test molecules r²SCAN's 2p shifts of Al, Si, P and S were on average 6 to 7% larger than all-electron PySCF's, by up to 0.6 eV, and some metals' were off by as large a share or more. A small shift whose initial- and final-state parts nearly cancel can be off by a larger one. A member with unlike atoms of an element gives the sort that its note names. Unless the quantity names an element, that atom can be of another element from one member to the next, as the one that binds comes first. Outside metals each face has its own zero, its vacuum level, so a change of binding energy between faces includes that of their potentials, and spectra wouldn't show it as it stands. Members can differ in their site and coverage, and their own records have the known errors."], "members": [{"member": "GaMe3", "note": "1s of C in GaMe3, bonded to 3 H and Ga, and to Co of the surface; its sort is unchecked against measurements", "r²SCAN": 282.97, "RPBE": 283.09, "PBEsol": 283.12}, {"member": "GaEt3", "note": "1s of C in GaEt3, bonded to 2 H, C and Ga; the mean of 1 at 283.22 and 2 at 283.13 in r²SCAN; its sort is unchecked against measurements", "r²SCAN": 283.16, "RPBE": 283.24, "PBEsol": 283.29}], "agreement": {"margin": 0.1, "all methods": {"on_each_member's_sign": {"agree": 2, "disagree": 0}, "on_each_pair's_order": {"agree": 1, "disagree": 0}}, "RPBE against r²SCAN": {"on_each_member's_sign": {"agree": 2, "disagree": 0}, "on_each_pair's_order": {"agree": 1, "disagree": 0}, "mean_difference": 0.1, "mean_absolute_difference_as_percent_of_the_mean_size": 0.0, "mean_absolute_difference_in_changes_between_members_as_percent_of_their_mean_size": 21.1}, "PBEsol against r²SCAN": {"on_each_member's_sign": {"agree": 2, "disagree": 0}, "on_each_pair's_order": {"agree": 1, "disagree": 0}, "mean_difference": 0.14, "mean_absolute_difference_as_percent_of_the_mean_size": 0.0, "mean_absolute_difference_in_changes_between_members_as_percent_of_their_mean_size": 10.5}}}, {"quantity": "shift from the substrate's own line, of a surface atom that the species has changed, in eV", "methods_and_checks": ["Plane-wave PAW DFT in VASP 6.6.1, as the difference of total energies with and without a core hole, corrected on a surface for the hole's periodic images. Each functional takes the same structure, which r²SCAN+rVV10 in our DFT code relaxed, mostly from a learned potential's proposal. Each element's binding energies are tied to one measured line, so the functionals' agreement on their size shows little, and it's their changes between members that test them. The runs have a frozen core, and on our test molecules r²SCAN's 2p shifts of Al, Si, P and S were on average 6 to 7% larger than all-electron PySCF's, by up to 0.6 eV, and some metals' were off by as large a share or more. A small shift whose initial- and final-state parts nearly cancel can be off by a larger one. A member with unlike atoms of an element gives the sort that its note names. Unless the quantity names an element, that atom can be of another element from one member to the next, as the one that binds comes first. Outside metals each face has its own zero, its vacuum level, so a change of binding energy between faces includes that of their potentials, and spectra wouldn't show it as it stands. Members can differ in their site and coverage, and their own records have the known errors."], "members": [{"member": "GaMe3", "note": "2p3/2 of surface Co bonded to 9 Co, and to C and Ga of the species; its own record has a doubt; its sort is unchecked against measurements", "r²SCAN": -0.13, "RPBE": -0.17, "PBEsol": -0.17}, {"member": "GaEt3", "note": "2p3/2 of surface Co bonded to 9 Co, and to Ga of the species; its own record has a doubt; its sort is unchecked against measurements", "r²SCAN": -0.12, "RPBE": -0.16, "PBEsol": -0.17}], "agreement": {"margin": 0.1, "all methods": {"on_each_member's_sign": {"agree": 2, "disagree": 0}, "on_each_pair's_order": {"agree": 0, "disagree": 0, "too_close_to_tell": 1}}, "RPBE against r²SCAN": {"on_each_member's_sign": {"agree": 2, "disagree": 0}, "on_each_pair's_order": {"agree": 0, "disagree": 0, "too_close_to_tell": 1}, "mean_difference": -0.04, "mean_absolute_difference_as_percent_of_the_mean_size": 32.0, "mean_absolute_difference_in_changes_between_members_as_percent_of_their_mean_size": null}, "PBEsol against r²SCAN": {"on_each_member's_sign": {"agree": 2, "disagree": 0}, "on_each_pair's_order": {"agree": 0, "disagree": 0, "too_close_to_tell": 1}, "mean_difference": -0.045, "mean_absolute_difference_as_percent_of_the_mean_size": 36.0, "mean_absolute_difference_in_changes_between_members_as_percent_of_their_mean_size": null}}}]}